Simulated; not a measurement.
{"kind": "the pinning of a ferroelectric domain wall by a point defect", "material": "HfO₂", "phase": "the polar orthorhombic phase (Pca2₁), with its long axis a, its polar and spacer layers of oxygen stacked along b, and its polar axis c. Its non-polar parent is taken as the cubic fluorite", "condition": "on its own relaxed lattice", "wall": "180° wall on (010), with the tetragonal pattern reversed and the polar layers in register, which is locally Pbca", "domains": "B is A under the operation (a,b,−c) about a cation's site of the cubic fluorite. The tetragonal pattern is the oxygen columns' alternating shift along a.", "route": "As the wall moves, the threefold oxygens pass through the cations' plane, into the next tetrahedron along c. A layer that is half switched shears towards the monoclinic phase, and isn't counted as a form of this wall.", "defect": "Nb in place of Hf, with a charge of +1", "site": "at (0, 0, 0) of the non-polar parent's cell", "method": "Plane-wave PAW DFT at 0 K, with no applied field and no zero-point energy, in our DFT code, whose builds are named with the runs below. The main method is r²SCAN+rVV10, on whose forces the structures were relaxed. The periodic cell has 168 sites and two walls, and is 35 Å long. Its vectors are held at the clean cell's, midway through a step. The defect repeats every 7.3 Å along the wall, one to 53 Å², and every energy is for that area. A uniform background balances its charge, with no correction. Its images make a charged sheet, whose field can attract a wall that is more polarisable than a domain. One wall was put at 4 places, 5.0 Å apart. At each, the defect began on its own site, wherever the switching had carried that, and its diffusion wasn't searched. Deep in a domain the defect lies 11.3 Å or more from either wall. Each time DFT relaxed it, the learned potential PET-MAD then relaxed 11 shaken copies, and DFT tried the lowest other forms that it found, and those from the wall's other places, if any. PET-MAD also relaxed up to 10 starts each time with one nearby oxygen moved by about 1 Å. DFT tried up to three low forms from those, and any like forms from the other places, short of a hop, which lowered none of the structures. A wall's stated distance leaves out any slide or lean of under a fifth of a step. At its lowest place, the host's moves and any empty site count from a clean cell whose wall lies only about there, which can shift them by 0.1 Å or more. A climbing elastic band joins each place to the next. It began on the clean wall's path, and on another too where PET-MAD found a lower one from other orders of the moving rows. The values in r²SCAN, PBEsol, LDA and HSE06 are single points on the main method's structures, stretched to each one's own lattice, which tend to agree better than separate relaxations would. Our DFT code's energies are on a shifted 2×2×1 k-mesh, at a cutoff of 540 eV (510 in HSE06). Its search for lower electronic states was on for each of those points, which were closed shells, without spin.", "numerical_checks": "For 55 cases in AlN, GaN and ZnO, a cell of 1.5 or 2 times the area, with longer columns, changed 54 bindings by 0.012 eV on average (7% of their mean size, and 0.15 eV at most, though some under 0.04 eV rose by half or more), and one by 0.22 eV, or 46% (GaN's N vacancy with a charge of +3, which took another form in the wider cell). But the barrier through the defect, less the clean wall's, fell in 46 of the 47 that have one, on average by about 100% of its mean size, and in nine enough to change its sign. For three defects in PbTiO₃, at 2.25 times the area, those two changes were 27% and 87%. For six at HfO₂'s Pbca wall, at twice the area, they were 7% and 104%, and for a charged vacancy the second changed sign. At another of HfO₂'s (010) walls three bindings fell by 8 to 38%, most for a charged vacancy that had held the wall partway through a step. So barriers, and such bindings, hold only for the cell that is named. Other walls of fluorites, and the niobates, hadn't been compared so. In 16 cases VASP's bindings on the same structures differed by 4% on average. Three times as many shaken copies changed none of 15 defects in AlN, HfO₂ and PbTiO₃ by over 1 meV, but shakes can miss a lower form altogether. Only fluorites can have had such starts, and the method says if they did. ", "series": ["The 180° wall on (010), with the tetragonal pattern reversed and the polar layers in register, which is locally Pbca, moving so that the threefold oxygens pass through the cations' plane, into the next tetrahedron along c, in HfO₂, on its own relaxed lattice, with a defect at (0, 0, 0) of the non-polar parent's cell, in a supercell of 168 sites, changing the defect", "The 180° wall on (010), with the tetragonal pattern reversed and the polar layers in register, which is locally Pbca, moving so that the threefold oxygens pass through the cations' plane, into the next tetrahedron along c, with Nb in place of a cation, with a charge of +1, at (0, 0, 0) of the non-polar parent's cell, in a supercell of 168 sites, changing the crystal"], "lab_check": "No measured wall energy, barrier or binding energy was found for HfO₂ or ZrO₂, so these values are unchecked. Of the first twelve 180° walls calculated in Hf₀.₅Zr₀.₅O₂, the main method's lowest is the one that is locally Pbca, which is the one that has been imaged (PMC8814215). That is a weak test, since earlier calculations agree. A preprint's line scans find more La at two of HfO₂'s walls than in the domains (arXiv:2603.15041), and our mark, set beforehand, was that La paired with a vacancy binds by over 0.05 eV at more than half of the walls. It does so at four of the six that were calculated, one of them by only 0.07 eV, and the other two give no binding, since the vacancy hops. That too is weak, as it tests only a sign, and our rule for telling a hop was settled after those runs.", "frame": "The wall lies in the xy plane, with the domain A above it and B below, and a step moves it upwards, so that B grows. From the non-polar parent, A's cations are shifted against its anions towards +x, and B's towards −x, and at a 90° wall both towards +z as well. A row is a line of atoms along x.", "meanings": "The binding energy is how far the lowest of the wall's places lies below the defect deep in the domain that it prefers. It's about zero or negative for a defect that repels the wall. The highest climb is the largest rise from any place to a later one as the wall passes, where steps beyond those calculated are taken to have the clean barrier.", "binding_energy_eV": {"r²SCAN+rVV10": -0.004, "r²SCAN": -0.006, "PBEsol": -0.005, "LDA": -0.004, "HSE06": -0.006}, "energy_deep_in_B_less_that_deep_in_A_eV": {"r²SCAN+rVV10": 0.0, "r²SCAN": 0.0, "PBEsol": 0.0, "LDA": 0.0, "HSE06": 0.0}, "clean_wall's_barrier_eV": {"r²SCAN+rVV10": 0.826, "r²SCAN": 0.856, "PBEsol": 0.806, "LDA": 0.84, "HSE06": 0.93}, "barrier_of_the_step_through_the_defect_upwards_and_downwards_eV": {"r²SCAN+rVV10": [0.828, 0.834], "r²SCAN": [0.851, 0.847], "PBEsol": [0.817, 0.824], "LDA": [0.867, 0.883], "HSE06": [0.931, 0.92]}, "highest_climb_to_pass_the_defect_upwards_and_downwards_eV": {"r²SCAN+rVV10": [0.955, 0.955], "r²SCAN": [1.0, 1.0], "PBEsol": [0.932, 0.932], "LDA": [0.954, 0.953], "HSE06": [1.082, 1.081]}, "agreement": "Every method puts the defect's binding energy to the wall within 0.02 of zero. The methods include one that is about zero for the barrier of the step through the defect, as the mean of its two directions, less the clean wall's, and span 120% of the largest value. The methods agree on the sign of the highest climb to pass the defect, in the harder direction, less the clean wall's barrier, and span 25% of the largest value.", "as_the_wall_passes": {"states": ["defect deep in A", "wall 8.8 Å below the defect", "top of band 1", "wall 3.8 Å below the defect", "top of band 2", "wall 1.2 Å above the defect", "top of band 3", "wall 6.3 Å above the defect", "defect deep in B"], "energies_eV": {"r²SCAN+rVV10": [0.0, 0.004, 0.945, 0.04, 0.868, 0.033, 0.955, 0.009, 0.0], "r²SCAN": [0.0, 0.006, 0.983, 0.044, 0.894, 0.047, 1.0, 0.01, 0.0], "PBEsol": [0.0, 0.005, 0.925, 0.039, 0.856, 0.032, 0.932, 0.008, 0.0], "LDA": [0.0, 0.004, 0.953, 0.034, 0.901, 0.018, 0.954, 0.006, 0.0], "HSE06": [0.0, 0.006, 1.063, 0.047, 0.978, 0.058, 1.082, 0.011, 0.0]}}, "in_r²SCAN+rVV10": {"clean_wall_energy_mJ_per_m2": -39, "single_domain": {"lattice_Å": {"a": 5.231, "b": 5.018, "c": 5.043}, "change_of_polarisation_as_the_wall_passes_by_Berry_phases_µC_per_cm2": 136.1}, "deep_in_A": {"Nb in place of Hf": {"distances_to_the_nearest_counter_ions_Å": [1.9, 2.03, 2.03, 2.07, 2.08, 2.18, 2.21, 3.29], "Bader_charge": 2.89}, "furthest_move_of_a_host_atom": "O, by 0.13 Å"}, "deep_in_B": {"Nb in place of Hf": {"distances_to_the_nearest_counter_ions_Å": [1.9, 2.03, 2.03, 2.07, 2.07, 2.18, 2.21, 3.28], "Bader_charge": 2.89}, "furthest_move_of_a_host_atom": "O, by 0.13 Å"}, "at_the_lowest_of_the_wall's_places": {"Nb in place of Hf": {"distances_to_the_nearest_counter_ions_Å": [1.9, 2.03, 2.03, 2.06, 2.07, 2.18, 2.21, 3.29], "Bader_charge": 2.89}, "furthest_move_of_a_host_atom": "O, by 0.13 Å"}}, "from_the_last_filled_level_to_the_first_empty_one_on_the_k-mesh_deep_in_A_deep_in_B_and_at_the_lowest_place_eV": {"about": "The charged sheet bends the bands across this cell, which can narrow these by 1 eV or more, and in a squat cell its images can widen them. So they're neither the crystal's gap nor a lone defect's level.", "r²SCAN+rVV10": [3.37, 3.37, 3.37], "HSE06": [4.39, 4.39, 4.39], "with_the_walls_and_no_defect": {"r²SCAN+rVV10": 5.1, "HSE06": 6.25}}, "structure_in_r²SCAN+rVV10": {"about": "The atoms within 3.9 Å of the defect at the lowest of the wall's places, in Å from it.", "atoms": ["Nb 0.000 0.000 0.000", "O 0.632 -0.822 -1.597", "O 1.216 0.988 1.297", "O -1.242 -1.323 0.920", "O 0.624 1.725 -0.948", "O -1.768 0.497 -0.963", "O 1.227 -1.542 0.925", "O -1.249 1.227 1.344", "O -1.854 -2.110 -1.708", "Hf 2.499 2.282 -0.020", "O 3.208 0.527 -0.994", "Hf -2.521 2.284 0.000", "Hf 2.516 -0.333 2.355", "Hf -2.532 -0.321 2.350", "O 0.695 -0.855 3.302", "Hf -0.005 -2.607 2.350", "Hf -0.016 2.633 2.352", "O 0.714 -3.481 -1.001", "Hf -2.530 -0.343 -2.694", "Hf 2.537 -0.327 -2.704", "Hf -0.017 2.619 -2.699", "Hf -0.023 -2.647 -2.694", "Hf 2.522 -2.947 0.000", "Hf -2.545 -2.949 -0.020"]}, "run_times": ["r²SCAN+rVV10 relaxation of the unit cell in our DFT code, with starts or steps proposed by the learned potential PET-MAD, and its Berry phases (12 atoms): 73 s on 8 vCPUs (AMD EPYC).", "r²SCAN+rVV10 relaxations and elastic bands of a clean wall in our DFT code, with starts or steps proposed by the learned potential PET-MAD (84 atoms): 2,595 s on 8 vCPUs (AMD EPYC).", "r²SCAN+rVV10 single points in our DFT code, with a search for lower electronic states, 2 runs (84 to 168 atoms): 558 to 1,245 s each on 8 vCPUs (AMD EPYC).", "r²SCAN+rVV10 relaxations and elastic bands of the clean wall in the defect's cell, in our DFT code, with starts or steps proposed by the learned potential PET-MAD (168 atoms): 2,444 s on 16 vCPUs (AMD EPYC).", "r²SCAN+rVV10 relaxations of the defect with the wall at one place, in our DFT code, with starts or steps proposed by the learned potential PET-MAD, 6 runs (168 atoms): 285 to 865 s each on 16 vCPUs (AMD EPYC, AMD EPYC 9755, Intel Xeon).", "r²SCAN+rVV10 relaxations in our DFT code, where the defect's forms at the wall's places differed, from each other's: 4 s on 16 vCPUs (Intel Xeon 6975P-C).", "a search by the learned potential PET-MAD for forms of the defect with one anion moved far, and r²SCAN+rVV10 relaxations in our DFT code of any low ones, 6 runs: 78 to 136 s each on 16 vCPUs (AMD EPYC, Intel Xeon, Intel Xeon 6975P-C).", "r²SCAN+rVV10 elastic bands of one step of the wall, in our DFT code, with starts or steps proposed by the learned potential PET-MAD, 3 runs (168 atoms): 1,255 to 3,722 s each on 16 vCPUs (AMD EPYC, Intel Xeon, Intel Xeon 6975P-C).", "r²SCAN relaxation of the unit cell in our DFT code, with starts or steps proposed by the learned potential PET-MAD, and its Berry phases (12 atoms): 61 s on 8 vCPUs (AMD EPYC).", "r²SCAN single points in our DFT code, with a search for lower electronic states (168 atoms): 1,211 s on 8 vCPUs (AMD EPYC).", "PBEsol relaxation of the unit cell in our DFT code, with starts or steps proposed by the learned potential PET-MAD, and its Berry phases (12 atoms): 63 s on 8 vCPUs (AMD EPYC).", "PBEsol single points in our DFT code, with a search for lower electronic states (168 atoms): 417 s on 8 vCPUs (AMD EPYC).", "LDA relaxation of the unit cell in our DFT code, with starts or steps proposed by the learned potential PET-MAD, and its Berry phases (12 atoms): 55 s on 8 vCPUs (AMD EPYC).", "LDA single points in our DFT code, with a search for lower electronic states (168 atoms): 275 s on 8 vCPUs (AMD EPYC).", "HSE06 relaxation of the unit cell in our DFT code, with starts or steps proposed by the learned potential PET-MAD (12 atoms): 63 s on 8 vCPUs (AMD EPYC).", "HSE06 single points in our DFT code, with a search for lower electronic states (168 atoms): 107 s on one H200.", "r²SCAN+rVV10 single points in our DFT code, with a search for lower electronic states (168 atoms): 2,356 s on 16 vCPUs (AMD EPYC).", "r²SCAN single points in our DFT code, with a search for lower electronic states (168 atoms): 1,788 s on 16 vCPUs (Intel Xeon).", "PBEsol single points in our DFT code, with a search for lower electronic states (168 atoms): 502 s on 16 vCPUs (Intel Xeon 6975P-C).", "LDA single points in our DFT code, with a search for lower electronic states (168 atoms): 710 s on 16 vCPUs (Intel Xeon).", "HSE06 single points in our DFT code, with a search for lower electronic states (168 atoms): 198 s on one H100."]}